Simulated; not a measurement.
{"title": "A matched pair for the selective deposition of Ru: Ru(acac)₂(CO)₂, with no inhibitor, on Mo(110) and on SiO₂", "precursor": "Ru(acac)₂(CO)₂ [bis(acetylacetonato)dicarbonylruthenium]", "co-reactant": "H₂ [hydrogen]", "series": ["Selective deposition: Ru(acac)₂(CO)₂ [bis(acetylacetonato)dicarbonylruthenium], with no inhibitor, on two surfaces. The first is each member in turn, and the second is amorphous SiO₂ with 4.1 OH per nm²", "Selective deposition: each precursor, with no inhibitor, on two surfaces. The first is bare Mo(110), and the second is amorphous SiO₂ with 4.1 OH per nm²"], "method": "Plane-wave PAW DFT, on periodic slabs. Learned potentials quenched any glass and proposed the poses and paths, and r²SCAN+rVV10 refined the lowest, so it gives the structures, bond lengths and charges. The other functionals' energies are single points on those structures, with hybrids only where the slab has a gap. A lower pose or path may exist, and only a few sorts of first reaction were searched.", "known_errors": "Such calculations failed our test of whether they predict a measured selectivity. A kinetic rule, which we fixed beforehand, turned their energies into a call of growth on one surface, on the other, or with no selectivity. It was right for 22 of 50 published cases (44%), where always saying “no selectivity” is right for 25. Of the 25 selective cases it got 6 and had 3 backwards, and it called 9 of the other 25 selective. Where all the functionals agreed it was right for 19 of 38. On 24 further cases it got 11, as does that same guess. This tests the slabs, the energies and that rule together, and says nothing of any one energy's accuracy. The simpler comparisons of rates that are given here weren't tested themselves, and neither they nor the methods' agreement should be read as a forecast of whether or where a film grows. Each surface is one small, ideal patch, which is taken to stay as it is. A rate is that of the most reactive site that was found, however scarce, so a face with few such sites can seem as reactive as one with many. Steps, grain boundaries, dirt, later reactions, the precursor's decomposition in the gas and the growth of nuclei are left out, so a ratio of first steps' rates isn't a film's selectivity. This method's transition states missed our check against measurements: r²SCAN+rVV10 put 18 of 19, mostly of small molecules on silicon and metals, lower against the gas than experiments do, and was off by 0.38 eV on average (76% of their mean size, or 3.7 decades in a rate at 250 °C), and rev-vdW-DF2 by 0.30 eV (59%). A second check judged r²SCAN+rVV10's mean errors by pass marks that we fixed beforehand. Its measurements are mostly of small molecules, and its desorptions mostly of weakly bound ones, near 200 K. The 55 free-energy barriers to desorption from metals were 22% off, mostly too high, which passes, but is no better than guessing one value for all (rev-vdW-DF2 was 30% off, mostly too low, and misses). Without Au and Ag r²SCAN+rVV10's error is 32%, which would miss. The 31 on bare oxides and graphite were 18% off, which passes (rev-vdW-DF2 was 29% off, and misses). The 20 prefactors of desorption were 1.5 decades off, mostly too high, which only just passes, but is no better than guessing one value for all. The 16 free-energy barriers to a first reaction on metals were 26% off, mostly too low, which misses (rev-vdW-DF2 was 26% off, mostly too low, and misses). The 14 free-energy barriers to a layer's decomposition on metals were 51% off, mostly too high, which misses, and is no better than guessing one value for all (rev-vdW-DF2 was 50% off, and misses). The worst was four times too high, in a perfect layer that left its fragments no free site, and 3 more layers gave no value. The 10 chances that a precursor reacts at a collision were 4.2 decades off, too high in 8, which misses, and is no better than guessing one value for all (rev-vdW-DF2 was 4.0 decades off, too high in 8, and misses). About half of those references are our estimates from the dose that saturates a face, whereas the calculation is for its best site. The 12 chances that H₂ or CH₄ reacts at a collision with a metal were 1.6 decades off, too high in 12, which passes (rev-vdW-DF2 was 1.0 decades off, too high in 10, and passes). The 43 full layers' densities were 27% off, which misses. On metals the outcome was right for 42 of 43 molecules that react on heating, and 18 of 27 that leave whole, which misses. Another 5 of its slowest cases hadn't ended. No rate was checked for a precursor of Mo, Ru or Hf, on a native oxide, or for any precursor on a layer. The SiO₂ slab isn't in its lowest form. The values here count from the slab as it was prepared, unless they say otherwise.", "definitions": "Energies are electronic ones, in eV, with no zero-point term. A binding energy, a top and a reaction energy count from the surface and the molecule apart, and are negative where they lie lower. A reaction's top is its highest saddle, or what stands in for one, and its products may lie higher still. Its barrier is that top above the whole molecule's bound state, as it's given. No barrier was searched between that state and the gas or a path's start, so the desorption barrier is taken as the binding's size. A reaction's values are those of the site where its path was followed, and its product may lie lower at another. A table of the fastest reaction's rates takes each method's own fastest at each temperature. A star marks what is bound to the surface, and ·H a molecule or ligand that has taken up a hydrogen.", "rates": {"about": "Rates are by transition-state theory, from each named method's energies on r²SCAN+rVV10's structures, with a value for each temperature. The spread is the range of the methods' logarithms. rev-vdW-DF2 and optB88-vdW are close kin, so their agreement shows little. Gases are ideal, with their translation, rigid rotation, symmetry number and spin. Calculated vibrations are r²SCAN+rVV10's harmonic ones, of the whole molecule and of the surface's light atoms that it engages. A small imaginary one counts as real, and any under 50 cm⁻¹ is raised to that. Estimated vibrations come from a rule of ours, which turns a gas's rigid motions into soft vibrations and is fitted to calculated ones, so their prefactors are only typical ones. On 919 calculated states, most of them outside that fit, it misses the free energy's thermal part by 12% on average (about 13-fold in a rate at 280 °C), and by far more with bulky ligands, so it's shifted to match a like calculated state where there is one. Every site is taken to cover 0.2 nm², to match the calculated one, to ignore its neighbours and to trap each molecule that strikes it while it's empty. Desorption follows from that by detailed balance. “At once” marks a constant over kT/h, about 10¹³ s⁻¹, where this theory fails and no spread is given. A reaction's rate is how fast an unreacted site is converted for good, if that were its only reaction. A product can fall back until its by-product leaves, or until a further step uses it up, which is assumed to take a second. Only the time that a site spends unreacted is counted, so a rate can exceed that step's. An H atom that splits off an arriving molecule on a metal is assumed not to return. The rate includes the wait for a molecule, so it can't exceed the collisions, and methods that all reach that limit may still differ on the barrier. Tunnelling, other conformers and a weakly bound molecule's free gliding are left out, so the spread isn't the whole error. These are single steps on an ideal face, and not rates of growth.", "celsius": [150, 250, 350], "pressures_Pa": {"precursor": 10, "co-reactant": 100}}, "surfaces": {"Mo(110)": {"is": "bare Mo(110)", "work_function_eV": {"r²SCAN+rVV10": 4.75}}, "SiO₂": {"is": "amorphous SiO₂ with 4.1 OH per nm²", "note": "This is one patch of 1.5 nm² of one glass, whose sites differ from each other and from other patches'. It has strained small rings, and hollows about 5 Å deep.", "slab's_band_edges_from_the_vacuum_eV": {"r²SCAN+rVV10": {"highest_filled": -8.15, "lowest_empty": -1.93}, "HSE06-D3(BJ)": {"highest_filled": -9.09, "lowest_empty": -1.75}}}}, "precursor_on_the_clean_surfaces": {"Mo(110)": {"cell": "1.54 nm², 88 atoms before the gas, 3×3 k-points and 540 eV", "doubts": ["Some of these results are doubtful; see the notes after them."], "whole_molecule": {"held_by": "9 bonds between its C and the face's Mo, 3 bonds between its Ru and the face's Mo and 8 bonds between its O and the face's Mo", "shortest_distances_Å": {"its C to the face's Mo": 2.09, "its Ru to the face's Mo": 2.6, "its O to the face's Mo": 2.11}, "its_most_stretched_bond": "Ru–O, by 51%", "bader_charge_of_the_bound_molecule_e": -3.56, "binding_energy_eV": {"r²SCAN+rVV10": -5.57, "rev-vdW-DF2": -4.89, "optB88-vdW": -4.71, "spread": "0.86 eV (15%)"}, "vibrations": "calculated", "desorption": {"log10_prefactor_per_second_at_250_C": 21.5, "log10_rate_constant_per_second": {"r²SCAN+rVV10": [-46.3, -33.3, -24.5], "rev-vdW-DF2": [-38.2, -26.8, -19.1], "optB88-vdW": [-36.1, -25.1, -17.6], "spread": [10.2, 8.2, 6.9]}}}, "fastest_reaction_by_r²SCAN+rVV10_at_250_C": {"equation": "Ru(acac)₂(CO)₂ → C₁₂H₁₃O₆Ru* + H*, by C–H scission", "doubts": ["Some of these results are doubtful; see the notes after them."], "sort": "scission of one of its C–H bonds", "lengths_at_its_top_Å": {"C–H, parting": 1.52}, "bader_charge_of_the_gas's_atoms_at_its_end_e": -4.78, "barrier_eV": {"r²SCAN+rVV10": 0.48, "rev-vdW-DF2": 0.47, "optB88-vdW": 0.55, "spread": "0.08 eV (17%)"}, "top_eV": {"r²SCAN+rVV10": -5.09, "rev-vdW-DF2": -4.42, "optB88-vdW": -4.17, "spread": "0.92 eV (18%)"}, "reaction_energy_eV": {"r²SCAN+rVV10": -6.71, "rev-vdW-DF2": -5.95, "optB88-vdW": -5.62, "spread": "1.09 eV (16%)"}, "vibrations": "calculated and estimated", "log10_prefactor_per_second_at_250_C": 11.9, "notes_on_the_results": {"doubts": ["Another proposed path, which might be lower, came to nothing in DFT.", "Its reaction energy is that of a lower form of the product, to which no way was calculated."]}}, "log10_rate_of_the_fastest_reaction_per_site_per_second": {"r²SCAN+rVV10": [4.1, 4.1, 4.0], "rev-vdW-DF2": [4.1, 4.1, 4.0], "optB88-vdW": [4.1, 4.1, 4.0], "spread": [0.0, 0.0, 0.0]}, "other_reactions": [{"equation": "Ru(acac)₂(CO)₂ → Ru(acac)(CO)₂* + acac*", "doubts": ["Some of these results are doubtful; see the notes after them."], "r²SCAN+rVV10": {"top_eV": -5.51, "reaction_energy_eV": -6.39}, "notes_on_the_results": {"doubts": ["Its top has no imaginary vibration among the atoms that were moved, so it's very flat, or needs more of the face to move.", "One of its bonds parts where no saddle was located, so its saddle is that of another stage.", "Its saddle is very loose, or another motion's."]}}], "notes_on_the_results": {"doubts": ["The bound molecule has a bond far longer than in the gas (Ru–O, by 51%), so it's only loosely called whole. Its binding, and the barriers that count from it, are those of a molecule that has already opened or partly come apart."]}}, "SiO₂": {"cell": "1.45 nm², 101 atoms before the gas, 1×1 k-points and 540 eV", "doubts": ["Some of these results are doubtful; see the notes after them."], "whole_molecule": {"held_by": "2 hydrogen bonds between its O and the face's H", "shortest_distances_Å": {"its O to the face's H": 1.76}, "bader_charge_of_the_bound_molecule_e": 0.08, "binding_energy_eV": {"r²SCAN+rVV10": -1.33, "rev-vdW-DF2": -1.21, "optB88-vdW": -1.55, "HSE06-D3(BJ)": -1.38, "ωB97M-V": -1.39, "spread": "0.34 eV (26%)"}, "vibrations": "calculated", "desorption": {"log10_prefactor_per_second_at_250_C": 20.5, "log10_rate_constant_per_second": {"r²SCAN+rVV10": [5.7, 8.6, 10.5], "rev-vdW-DF2": [7.1, 9.7, 11.4], "optB88-vdW": [3.1, 6.4, 8.7], "HSE06-D3(BJ)": [5.1, 8.1, 10.0], "ωB97M-V": [5.0, 8.0, 10.0], "spread": [4.0, 3.3, 2.7]}}}, "fastest_reaction_by_r²SCAN+rVV10_at_250_C": {"equation": "O–H* + Ru(acac)₂(CO)₂ → O–Ru(acac)(CO)₂* + Hacac", "doubts": ["Its top is the highest structure on the lowest way through all that DFT's search calculated, and may be no true saddle.", "Its rate, and any one energy for its whole equation, let the by-product leave as the product takes its settled form, which has more bonds to the face. No barrier to that was searched for, so the rate is an upper limit.", "Some of these results are doubtful; see the notes after them."], "sort": "exchange of its acac with the face's O–H", "lengths_at_its_top_Å": {"O–H, parting": 1.04, "H–O, forming": 1.41, "Ru–O, forming": 2.68}, "barrier_eV": {"r²SCAN+rVV10": 1.12, "rev-vdW-DF2": 1.08, "optB88-vdW": 1.03, "HSE06-D3(BJ)": 0.98, "ωB97M-V": 1.16, "spread": "0.18 eV (16%)"}, "top_eV": {"r²SCAN+rVV10": -0.21, "rev-vdW-DF2": -0.13, "optB88-vdW": -0.52, "HSE06-D3(BJ)": -0.4, "ωB97M-V": -0.23, "spread": "0.39 eV (186%)"}, "reaction_energy_with_the_by_product_in_the_gas_eV": {"r²SCAN+rVV10": 0.19, "rev-vdW-DF2": 0.26, "optB88-vdW": 0.15, "HSE06-D3(BJ)": 0.15, "ωB97M-V": 0.14, "spread": "0.12 eV (63%)"}, "vibrations": "calculated", "log10_prefactor_per_second_at_250_C": 12.5, "notes_on_the_results": {"doubts": ["An approximate top stands in for its transition state, so its rate is rough.", "On its path the molecule comes near its periodic image, so the values include that contact."]}}, "log10_rate_of_the_fastest_reaction_per_site_per_second": {"r²SCAN+rVV10": [-1.8, -2.2, -2.5], "rev-vdW-DF2": [-2.7, -3.0, -3.1], "optB88-vdW": [0.0, 0.7, 0.0], "HSE06-D3(BJ)": [0.3, -0.4, -1.0], "ωB97M-V": [-1.6, -2.0, -2.4], "spread": [3.0, 3.7, 3.1]}, "other_reactions": [{"equation": "Ru(acac)₂(CO)₂ → Ru(acac)₂(CO)* + CO", "r²SCAN+rVV10": {"top_eV": 0.81, "reaction_energy_with_the_by_product_in_the_gas_eV": 0.46}}], "notes_on_the_results": {"doubts": ["D3's coefficients for Ru switch near these structures, by a step of about 0.09 eV for each such atom, so HSE06-D3(BJ)'s values are less sure."]}}}, "co_reactant_on_the_clean_surface": {"Mo(110)": {"cell": "1.12 nm², 64 atoms before the gas, 3×3 k-points and 510 eV", "whole_molecule": {"held_by": "2 bonds between its H and the face's Mo", "shortest_distances_Å": {"its H to the face's Mo": 1.88}, "its_most_stretched_bond": "H–H, by 17%", "bader_charge_of_the_bound_molecule_e": -0.17, "binding_energy_eV": {"r²SCAN+rVV10": -0.5, "rev-vdW-DF2": -0.4, "optB88-vdW": -0.35, "spread": "0.15 eV (30%)"}, "vibrations": "calculated", "desorption": {"log10_prefactor_per_second_at_250_C": 14.5, "log10_rate_constant_per_second": {"r²SCAN+rVV10": [9.2, 10.2, 10.9], "rev-vdW-DF2": [10.3, 11.1, 11.7], "optB88-vdW": [10.9, 11.6, 12.1], "spread": [1.7, 1.4, 1.2]}}}, "fastest_reaction_by_r²SCAN+rVV10_at_250_C": {"equation": "H₂ → H* + H*", "sort": "scission of its H–H bond", "lengths_at_its_top_Å": {"H–H, parting": 1.06}, "bader_charge_of_the_gas's_atoms_at_its_end_e": -0.98, "barrier_eV": {"r²SCAN+rVV10": 0.05, "rev-vdW-DF2": 0.07, "optB88-vdW": 0.08, "spread": "0.03 eV"}, "top_eV": {"r²SCAN+rVV10": -0.45, "rev-vdW-DF2": -0.34, "optB88-vdW": -0.27, "spread": "0.18 eV (40%)"}, "reaction_energy_eV": {"r²SCAN+rVV10": -1.62, "rev-vdW-DF2": -1.41, "optB88-vdW": -1.33, "spread": "0.29 eV (18%)"}, "vibrations": "calculated"}, "log10_rate_of_the_fastest_reaction_per_site_per_second": {"r²SCAN+rVV10": [6.3, 6.2, 6.2], "rev-vdW-DF2": [6.3, 6.2, 6.1], "optB88-vdW": [6.2, 6.2, 6.1], "spread": [0.1, 0.0, 0.1]}}}, "co_reactant_on_what_the_precursor_leaves_at_250_C": {"SiO₂": {"the_fragment": "It's the product of O–H* + Ru(acac)₂(CO)₂ → O–Ru(acac)(CO)₂* + Hacac. The fragment is taken as given. By r²SCAN+rVV10 at 250 °C and 10 Pa it forms at 10^-2.2 s⁻¹ for each site. That first reaction has doubts of its own. An atom that is called the face's may be the fragment's.", "cell": "1.45 nm², 119 atoms before the gas, 1×1 k-points and 540 eV", "doubts": ["Some of these results are doubtful; see the notes after them."], "whole_molecule": {"held_by": "2 bonds between its H and the face's Ru", "shortest_distances_Å": {"its H to the face's Ru": 1.74}, "its_most_stretched_bond": "H–H, by 13%", "bader_charge_of_the_bound_molecule_e": 0.06, "binding_energy_eV": {"r²SCAN+rVV10": -0.4, "rev-vdW-DF2": -0.38, "optB88-vdW": -0.48, "HSE06-D3(BJ)": -0.61, "ωB97M-V": -0.5, "spread": "0.23 eV (58%)"}, "vibrations": "calculated"}, "fastest_reaction_by_r²SCAN+rVV10_at_250_C": {"equation": "Ru(acac)(CO)₂* + H₂ → RuH(CO)₂* + Hacac", "doubts": ["Its top is the highest structure on the lowest way through all that DFT's search calculated, and may be no true saddle.", "Some of these results are doubtful; see the notes after them."], "sort": "transfer of its hydrogen to the fragment's acac", "lengths_at_its_top_Å": {"H–H, parting": 1.12, "H–O, forming": 1.25, "Ru–H, forming": 1.67}, "barrier_eV": {"r²SCAN+rVV10": 0.87, "rev-vdW-DF2": 0.82, "optB88-vdW": 0.88, "HSE06-D3(BJ)": 0.85, "ωB97M-V": 0.98, "spread": "0.16 eV (18%)"}, "top_eV": {"r²SCAN+rVV10": 0.47, "rev-vdW-DF2": 0.44, "optB88-vdW": 0.4, "HSE06-D3(BJ)": 0.23, "ωB97M-V": 0.48, "spread": "0.25 eV (53%)"}, "reaction_energy_with_the_by_product_in_the_gas_eV": {"r²SCAN+rVV10": 0.74, "rev-vdW-DF2": 0.67, "optB88-vdW": 0.89, "HSE06-D3(BJ)": 0.42, "ωB97M-V": 0.73, "spread": "0.47 eV (64%)"}, "desorption_barrier_of_the_by_product_eV": {"r²SCAN+rVV10": 1.38, "rev-vdW-DF2": 1.3, "optB88-vdW": 1.55, "HSE06-D3(BJ)": 1.33, "ωB97M-V": 1.43, "spread": "0.25 eV (18%)"}, "vibrations": "calculated", "log10_prefactor_per_second_at_250_C": 12.9, "notes_on_the_results": {"doubts": ["An approximate top stands in for its transition state, so its rate is rough."]}}, "log10_rate_of_the_fastest_reaction_per_site_per_second": {"r²SCAN+rVV10": [-2.6, -1.4, -0.6], "rev-vdW-DF2": [-2.2, -1.1, -0.4], "optB88-vdW": [-2.2, -0.8, 0.0], "HSE06-D3(BJ)": [0.3, 0.9, 1.3], "ωB97M-V": [-2.6, -1.5, -0.7], "spread": [2.9, 2.4, 2.0]}, "notes_on_the_results": {"doubts": ["The face has rearranged under the bound molecule, in that 1 of its Ru–O bonds parted. The binding includes that, and no barrier to it was searched for.", "D3's coefficients for Ru switch near these structures, by a step of about 0.09 eV for each such atom, so HSE06-D3(BJ)'s values are less sure."]}}}, "comparison": {"about": "These are calculated steps on ideal slabs, and no forecast of whether or where a film grows, even where the methods agree. A rule that we built on such steps called 22 of 50 published cases of selective deposition rightly (44%), where always saying “no selectivity” gets 25. What follows comes from the same states as the rates above. The precursor's uptake is how often an empty site gains it for at least a second. Where the bound molecule stays that long, every collision is assumed to count, less any that a calculated saddle before that state turns back. Otherwise it's the collisions times the chance of its likeliest reaction that leaves its central atom there. It has a range where a product can fall back or carry that atom off, or where the whole molecule, if it ignored its neighbours, would fill most sites but leaves within a second, as the further step that uses that state up takes a second or no time. Where r²SCAN+rVV10 has a by-product leave within that second, its calculated exit is the further step, and gives no range.", "log10_of_the_precursor's_uptake_on_Mo(110)_over_that_on_SiO₂": {"r²SCAN+rVV10": [5.9, 6.3, 6.6], "rev-vdW-DF2": [6.8, 7.0, 7.2], "optB88-vdW": ["0.0 to 3.0", 3.4, 4.1], "spread": [6.8, 3.6, 3.1]}, "at_250_C": "By r²SCAN+rVV10, on Mo(110) the precursor binds by 5.6 eV and stays, and is assumed to be taken up at every collision, which is an upper limit, as any barrier on its way in is left out. On Mo(110) its bound state already has a bond far longer than in the gas, and so is partly reacted. On SiO₂ the precursor is taken up by reacting (O–H* + Ru(acac)₂(CO)₂ → O–Ru(acac)(CO)₂* + Hacac), at very roughly 10^-2 s⁻¹. On SiO₂ the top is approximate, so the rate is rough. On SiO₂ part of that reaction's way has no calculated top, so the rate may be too high. Its calculated uptake is at least tenfold faster on Mo(110) by all 3 methods. It's over 1 s⁻¹ on both by optB88-vdW."}, "run_times": {"about": "Measured hours of all the calculations that this pair draws on, most of which other records share. A card is a GPU.", "programs": ["dft", "dft", "PET-MAD-S 1.6.0", "dft-python", "simple-dftd3 1.7"], "r²SCAN+rVV10": {"core_hours": 1679.23, "card_hours": 0.21}, "rev-vdW-DF2": {"core_hours": 78.32}, "optB88-vdW": {"core_hours": 75.01}, "HSE06-D3(BJ)": {"core_hours": 41.48}, "ωB97M-V": {"core_hours": 306.6, "card_hours": 0.01}, "searches, and other runs": {"core_hours": 309.01, "card_hours": 0.14}}}